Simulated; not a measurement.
{"formula": "Nb3B4", "space_group": "Immm", "property": "orbital make-up of the electronic states", "method": {"name": "r²SCAN, with Löwdin's projections of the states", "program": "our DFT code", "known_error": "In our tests on 61 crystals, our DFT code and VASP agreed within 0.05 eV on a centre and 1 point on a share nine times in ten, but another choice of orbitals often changes a share by 10 to 60% of itself, and typically moves a centre by 0.1 eV, or by 0.3 for an early metal's d and 0.7 for a metal's p."}, "notes": ["Our DFT code projects the states on free atoms' orbitals, made orthogonal by Löwdin's method, and our own script averages over energy, so counts and shares are approximate.", "A shell's centre is the mean energy of the middle 80% of its filled states, over all its element's atoms, and its marks are the means around their 10% and 90% points. Its count includes its share of the bonds, so a formally empty shell has one too.", "Energies are from the Fermi level, and states are counted down to −17 eV. A shell may have gaps between its marks, so its centre is a mean and needn't be a level. Weight in a distant band can pull a mark far out, and the centre too.", "Densities of states are of both spins, and are converged to about 5%, except beside narrow peaks and in dips. Those at the Fermi level are averaged over about 0.1 eV, so beside a steep edge they take in its tail.", "The rest of the states lies in shells that aren't named, such as most elements' outer s, or in no orbital, as between the atoms. Most metals' empty p shells aren't projected on, so their neighbours' counts and shares take in part of that weight."], "values": {"filled_shells": {"Nb 4d": {"electrons_per_atom": 4.1, "centre_eV": -3.65, "lower_mark_eV": -8.2, "upper_mark_eV": -1.0}, "B 2p": {"electrons_per_atom": 2.5, "centre_eV": -5.22, "lower_mark_eV": -9.6, "upper_mark_eV": -2.6}}, "states_at_the_fermi_level_per_eV_per_atom": 0.28, "mean_states_per_eV_per_atom_in_ranges_from_the_fermi_level": {"−1.5 to 0 eV": 0.2, "−0.3 to 0 eV": 0.27, "0 to 0.3 eV": 0.31, "0 to 1.5 eV": 0.36}, "shares_at_the_fermi_level_percent": {"Nb 4d": 84, "B 2p": 14, "the rest": 3}, "states_at_the_fermi_level_per_eV_per_atom_of_its_element": {"Nb 4d": 0.54, "B 2p": 0.067}}, "structure": {"cell": {"a": 3.145, "b": 3.304, "c": 14.088}, "sites": [["Nb", "2a", 0, 0, 0], ["Nb", "4j", 0.5, 0, 0.185], ["B", "4i", 0, 0, 0.4359], ["B", "4j", 0.5, 0, 0.3675]], "relaxed_in": "r²SCAN", "starting_structure": "a calculated one from the Materials Project"}, "ground_state": {"method": "r²SCAN", "program": "our DFT code", "energy_above_hull_meV_per_atom": 0, "magnetic_order": "none"}, "notes_on_the_results": {"notes": ["Within 1.5 eV of the Fermi level the density of states, per eV and atom and averaged over about 0.1 eV, is highest (0.45) at +1.20 eV. Within 1.5 eV of the Fermi level it is lowest (0.094) at −0.85 eV."]}, "run_times": {"this_property": ["Our DFT code, r²SCAN single point with density of states (7 atoms, 12×12×12 k-mesh, 21×21×21 k-mesh for the density of states): 34 s on 16 vCPUs (AMD EPYC)."]}}